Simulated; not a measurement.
{"formula": "Y4SiTeS2", "space_group": "P2/m", "property": "plasma frequency and Fermi velocity", "method": {"name": "r²SCAN", "program": "The DFT code and BoltzTraP2 26.3.1", "known_error": "In our tests on 28 metals, its plasma frequencies missed the measured ones by 13% in the median and were mostly too high, most of all in the magnets Fe and FeSn, at 1.7 and 2.6 times the measured."}, "notes": ["BoltzTraP2 interpolated the bands from 6168 irreducible k-points. The sums over the Fermi surface are at 300 K, without spin–orbit coupling. The plasma frequency is Drude's, unscreened. All electrons are taken to have one mean free path λ, which isn't calculated. Correlations that make electrons heavier are left out."], "structure": {"cell": {"a": 7.025, "b": 4.073, "c": 7.189, "beta": 109.29}, "sites": [["Y", "2m", 0.2684, 0, 0.7791], ["Y", "2n", 0.2537, 0.5, 0.2339], ["Si", "1a", 0, 0, 0], ["Te", "1f", 0, 0.5, 0.5], ["S", "1e", 0.5, 0.5, 0], ["S", "1g", 0.5, 0, 0.5]], "relaxed_in": "r²SCAN", "starting_structure": "a calculated one from the Alexandria database"}, "values": {"plasma_frequency_eV": 3.66, "rms_fermi_velocity_1e5_m_per_s": 6.3, "resistivity_times_mean_free_path_1e-16_ohm_m2": 24.2, "lowest_plasma_frequency_eV": 2.9, "highest_plasma_frequency_eV": 4.24, "resistivity_times_mean_free_path_along_best_axis_1e-16_ohm_m2": 19.1, "resistivity_times_mean_free_path_along_worst_axis_1e-16_ohm_m2": 37.6}, "ground_state": {"method": "r²SCAN", "program": "dft", "energy_above_hull_meV_per_atom": 62, "magnetic_order": "none"}, "notes_on_the_results": {"notes": ["The plasma frequency is 4.24 eV at 5° from a, 3.72 along b and 2.90 at 5° from the normal to the ab plane, with a root mean square of 3.66. On their own k-mesh, these sums have 0.31 states per eV and atom at the Fermi level.", "The resistivity times λ is 19.1 × 10⁻¹⁶ Ω m² at 5° from a, 22.2 along b and 37.6 at 5° from the normal to the ab plane, with a harmonic mean of 24.2."]}, "run_times": {"this_property": ["r²SCAN single point with band energies, 11 runs (8 atoms, 240 k-points): from 8 s (bands at 113 k-points) to 36 s (bands at 2,194 k-points) on 16 vCPUs (AMD EPYC), summing to 3.5 min.", "BoltzTraP2, band interpolation and Boltzmann transport, 4 runs (8 atoms, 3 bands): from 4 s (113 irreducible k-points) to 31 s (2,194 irreducible k-points) on 4 vCPUs (AMD EPYC), summing to 45 s.", "BoltzTraP2, band interpolation and Boltzmann transport (8 atoms, 3 bands, 6,168 irreducible k-points): 1.7 min on 32 vCPUs (AMD EPYC).", "Together these used 1.9 vCPU-hours."]}}